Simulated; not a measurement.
{"formula": "Pb9O4Br10", "space_group": "P4/n", "property": "orbital make-up of the electronic states", "method": {"name": "r²SCAN+rVV10, with Löwdin's projections of the states", "program": "our DFT code", "known_error": "In our tests on 61 crystals, our DFT code and VASP agreed within 0.05 eV on a centre and 1 point on a share nine times in ten, but another choice of orbitals often changes a share by 10 to 60% of itself, and typically moves a centre by 0.1 eV, or by 0.3 for an early metal's d and 0.7 for a metal's p."}, "notes": ["Our DFT code projects the states on free atoms' orbitals, made orthogonal by Löwdin's method, and our own script averages over energy, so counts and shares are approximate.", "A shell's centre is the mean energy of the middle 80% of its filled states, over all its element's atoms, and its marks are the means around their 10% and 90% points. Its count includes its share of the bonds, so a formally empty shell has one too.", "What a shell has below the lowest energy that is counted, as in the 2s bands of N, O and F, is left out, so its count can be short.", "Energies are from the valence-band top, and states are counted down to −12 eV, or −17 for Pb 6s. A shell may have gaps between its marks, so its centre is a mean and needn't be a level. Weight in a distant band can pull a mark far out, and the centre too.", "The shares of the highest filled and the lowest empty state are means over any states that are degenerate with them. Those within 0.3 eV can differ, since a flatter band nearby can outweigh that state.", "The rest of the states lies in shells that aren't named, such as most elements' outer s, or in no orbital, as between the atoms.", "These states are calculated without spin–orbit coupling, which would split Br 4p and Pb 6p.", "The remaining notes are on the crystal's structure and ground state.", "The gap in r²SCAN+rVV10 is typically 20 to 30% too narrow, by our tests.", "With spin–orbit coupling a gap in r²SCAN+rVV10 is usually too narrow, so it needn't be nearer the real one than the gap without."], "caution": "The crystal's structure or ground state is in some doubt; see the notes after the results.", "values": {"filled_shells": {"Pb 6s": {"electrons_per_atom": 1.9, "centre_eV": -5.89, "lower_mark_eV": -7.3, "upper_mark_eV": -0.6}, "Pb 6p": {"electrons_per_atom": 1.1, "centre_eV": -2.29, "lower_mark_eV": -3.5, "upper_mark_eV": -0.7}, "O 2p": {"electrons_per_atom": 4.9, "centre_eV": -2.04, "lower_mark_eV": -5.7, "upper_mark_eV": -0.4}, "Br 4p": {"electrons_per_atom": 5.4, "centre_eV": -1.51, "lower_mark_eV": -3.2, "upper_mark_eV": -0.5}}, "shares_within_0.3_eV_of_the_valence_band_top_percent": {"Br 4p": 47, "O 2p": 28, "Pb 6s": 17, "Pb 6p": 7, "the rest": 1}, "shares_within_0.3_eV_of_the_conduction_band_bottom_percent": {"Pb 6p": 79, "Br 4p": 7, "O 2p": 2, "Pb 6s": 1, "the rest": 11}, "shares_of_the_highest_filled_state_percent": {"Br 4p": 51, "O 2p": 28, "Pb 6s": 15, "Pb 6p": 6, "the rest": 1}, "shares_of_the_lowest_empty_state_percent": {"Pb 6p": 79, "Br 4p": 6, "O 2p": 3, "the rest": 12}}, "structure": {"origin_choice": 2, "cell": {"a": 12.263, "c": 8.308}, "sites": [["Pb", "2c", 0.25, 0.25, 0.2173], ["Pb", "8g", 0.0081, 0.6778, 0.1881], ["Pb", "8g", 0.1093, 0.6977, 0.6462], ["O", "8g", 0.1403, 0.7063, 0.3739], ["Br", "2a", 0.25, 0.75, 0], ["Br", "2c", 0.25, 0.25, 0.8821], ["Br", "8g", 0.0421, 0.1228, 0.1253], ["Br", "8g", 0.0657, 0.1283, 0.5806]], "relaxed_in": "r²SCAN+rVV10", "starting_structure": "a calculated one from the Materials Project"}, "ground_state": {"method": "r²SCAN+rVV10", "program": "our DFT code", "energy_above_hull_meV_per_atom": 0, "magnetic_order": "none"}, "notes_on_the_results": {"notes": ["The remaining notes are on the crystal's structure and ground state.", "The ground state's band edges weren't searched for again with spin–orbit coupling, so its gap with that may be too wide."]}, "run_times": {"this_property": ["Our DFT code, r²SCAN+rVV10 single point with density of states (46 atoms, 3×3×3 k-mesh, 175-point k-mesh for the density of states): 2.1 min on 16 vCPUs (AMD EPYC)."]}}